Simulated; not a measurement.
{"formula": "DySBr", "space_group": "Pmmn", "property": "lattice thermal conductivity", "of": {"temperature_K": 600}, "method": {"name": "the phonons' Boltzmann equation with three-phonon, four-phonon and isotope scattering, and wave-like tunnelling between branches, on forces from r²SCAN+rVV10", "program": "Our DFT code, phono3py 4.13 and FourPhonon 1.3, with our own scripts for the force constants", "known_error": "In our test of r²SCAN+rVV10 near 300 K on 14 crystals of layers or chains, and none of molecules, it was typically a factor of 1.4 from the measured value, and mostly too high."}, "notes": ["The crystal is taken as perfectly ordered, and any mixing of its elements on one kind of site, as in a solid solution, would usually lower the conductivity, and greatly if their masses differ widely.", "The conductivity is a mean over directions, for the perfect lattice as it is at 0 K, whether or not that survives to this temperature.", "The force constants were fitted to the forces in 156 randomly displaced supercells, with Born charges found by perturbation theory in our DFT code with r²SCAN.", "The strongest bonds set the cubic forces' share, which says little of a loosely held atom.", "The carriers' medians are weighted by the heat that each mode carries, and that of the free path needn't be the product of the other two. These medians follow whichever modes still carry the heat, so more scattering can raise them.", "Branches are counted from the lowest at each wavevector.", "The phonons' mesh has 1,989 wavevectors, and a listed mode's share of the heat is that of all its equivalent wavevectors together. The modes nearest Γ also stand for the longer waves that the mesh misses, so their shares, and those of the lowest frequencies, depend on the mesh. The four-phonon rates are sampled at random, so the lifetime and share of a mode that is scattered mostly that way can be far off.", "Tunnelling between branches is in the conductivity, and is left out of the shares of the heat and of the medians.", "The grains' walls are taken to scatter every phonon.", "The 4f levels of Dy, which scatter phonons and hold heat in a real crystal, are left out.", "Wavevectors q are in the reciprocal axes of the conventional cell.", "Our tests of these vibrations against measurement had no crystal with a partly filled 4f shell in the core.", "The remaining notes are on the crystal's structure and ground state.", "Dy is calculated as trivalent, with its 4f electrons held in the core, so their moment and levels are left out. Its PAW file is pslibrary's, regenerated with an added f projector that was set by agreement with VASP.", "The gap in r²SCAN+rVV10 is usually too narrow, but the 4f levels that are left out, above all Pr's and Tb's, can really lie inside a wide gap, and make the real one narrower still."], "caution": "Some of these results are doubtful; see the notes after them.", "structure": {"origin_choice": 2, "cell": {"a": 4.049, "b": 5.351, "c": 7.995}, "sites": [["Dy", "2a", 0.25, 0.25, 0.1414], ["S", "2b", 0.25, 0.75, 0.0886], ["Br", "2b", 0.25, 0.75, 0.6163]], "relaxed_in": "r²SCAN+rVV10", "starting_structure": "a calculated one from the Materials Project"}, "values": {"conductivity_W_per_m_K": 1.5, "conductivity_by_axis_W_per_m_K": {"a": 2.1, "b": null, "c": null}, "isotopically_pure_conductivity_W_per_m_K": 1.5, "conductivity_in_100_nm_grains_W_per_m_K": 1.2, "frequency_below_which_heat_is_carried_in_100_nm_grains_cm-1": {"50%": 57, "90%": 230}, "percent_of_heat_by_the_lowest_three_branches_in_100_nm_grains": 47, "lattice_thermal_diffusivity_mm2_per_s": 1.0, "isochoric_heat_capacity_MJ_per_m3_K": 1.41, "heat_carriers": {"median_free_path_nm": 6.2, "median_speed_km_per_s": 1.8, "median_lifetime_ps": 3.9, "percent_of_heat_capacity_that_carries_half_the_heat": 4.6}, "frequency_below_which_heat_is_carried_cm-1": {"50%": 48, "90%": 219}, "percent_of_heat_by_frequency_cm-1": {"0 to 50": 51, "50 to 100": 28, "100 to 150": 8, "150 to 200": 1, "200 to 250": 5, "250 to 300": 3, "over 300": 3}, "percent_of_heat_by_branch": {"1": 15, "2": 21, "3": 18, "4": 6, "5": 6, "6": 5, "7 to 18": 29}, "modes_that_carry_the_most_heat": [{"branch": 3, "at": "q = (1/17, 0, 0)", "equivalent_wavevectors": 2, "frequency_cm-1": 19, "speed_km_per_s": 3.9, "lifetime_ps": 54, "percent_of_heat": 2.7}, {"branch": 2, "at": "q = (0, 1/13, 0)", "equivalent_wavevectors": 2, "frequency_cm-1": 10, "speed_km_per_s": 2.1, "lifetime_ps": 110, "percent_of_heat": 1.7}, {"branch": 2, "at": "q = (1/17, 1/13, 0)", "equivalent_wavevectors": 4, "frequency_cm-1": 18, "speed_km_per_s": 2.4, "lifetime_ps": 48, "percent_of_heat": 1.6}, {"branch": 2, "at": "q = (1/17, 0, 0)", "equivalent_wavevectors": 2, "frequency_cm-1": 11, "speed_km_per_s": 2.2, "lifetime_ps": 97, "percent_of_heat": 1.5}, {"branch": 3, "at": "q = (1/17, 1/13, 1/9)", "equivalent_wavevectors": 8, "frequency_cm-1": 28, "speed_km_per_s": 3.5, "lifetime_ps": 11, "percent_of_heat": 1.4}, {"branch": 3, "at": "q = (1/17, 0, 1/9)", "equivalent_wavevectors": 4, "frequency_cm-1": 22, "speed_km_per_s": 3.5, "lifetime_ps": 18, "percent_of_heat": 1.2}, {"branch": 2, "at": "q = (1/17, 1/13, 1/9)", "equivalent_wavevectors": 8, "frequency_cm-1": 19, "speed_km_per_s": 2.3, "lifetime_ps": 23, "percent_of_heat": 1.2}, {"branch": 3, "at": "q = (0, 1/13, 1/9)", "equivalent_wavevectors": 4, "frequency_cm-1": 23, "speed_km_per_s": 3.8, "lifetime_ps": 14, "percent_of_heat": 1.2}], "heat_capacity_weighted_anharmonic_linewidth_percent_of_frequency": 4.3, "that_linewidth_without_four_phonon_scattering_percent": 2.3, "cubic_forces_at_classical_thermal_displacements_percent_of_harmonic": 27, "four_phonon_percent_of_heat_carrying_phonons_scattering": 33, "tunnelling_percent_of_conductivity": 6}, "ground_state": {"method": "r²SCAN+rVV10", "program": "our DFT code", "energy_above_hull_meV_per_atom": 0, "magnetic_order_without_4f_moments": "none"}, "notes_on_the_results": {"notes": ["The lowest value by direction isn't settled, since much of it is tunnelling between modes, which this method overestimates across weakly bound layers or chains. So only the highest counts as a value.", "The conductivity would be 70% higher without four-phonon scattering, and 1% lower in the relaxation-time approximation. The rise without four-phonon scattering is more than those collisions' share suggests, partly since it rests on modes with little other scattering, which are sampled coarsely.", "Our own correction for the longest sound waves, which phono3py's mesh samples poorly, gives 7% of the conductivity.", "Tunnelling isn't calculated again for the mean values without four-phonon scattering, with one isotope of each element and in grains, but is held at 0.09 W/(m K).", "By the fitted force constants, the lowest optical mode at Γ is 45 cm⁻¹, moving the atoms mostly along b, with 71% of its kinetic energy on Br and 26% on Dy; and the lowest mode of the waves that double the cell, at q = (0, 0, 1/2), is 21 cm⁻¹, moving the atoms mostly along b, with 82% of its kinetic energy on Dy and 15% on S. Under 40 cm⁻¹ the fit can be off by tens of cm⁻¹, and can hide a weak instability.", "At 600 K its phonons are strongly damped. Heat then also shifts their frequencies, which is left out, and can change the value by a third or more.", "A separate calculation of its harmonic spectrum, by frozen waves, found no imaginary mode at its own wavevectors."]}, "run_times": {"this_property": ["Drawing of randomly displaced supercells: 1 s on 4 vCPUs (AMD EPYC).", "Our DFT code, r²SCAN+rVV10 single point, 128 runs: from 8 s (18 atoms, 2×2×2 k-mesh) to 22 s (30 atoms, 6 k-points) on 4 vCPUs (AMD EPYC), summing to 30 min.", "Our DFT code, r²SCAN+rVV10 single point, 32 runs (30 atoms): from 7 s to 12 s (both of those: 2×2×2 k-mesh) on 16 vCPUs (AMD EPYC), summing to 5.3 min.", "Our DFT code, r²SCAN DFPT permittivity and Born charges with their ground state (6 atoms, 48 k-points, 192-point k-mesh for the field's response in a reduced basis, 576-point k-mesh for the sum of the electric susceptibility): 88 s on 4 vCPUs (AMD EPYC).", "phono3py and FourPhonon, phonon Boltzmann transport with three-phonon scattering and randomly sampled four-phonon processes, after a fit of force constants to given forces (6 atoms, 1,989 three-phonon q-points): 4.0 min on 16 vCPUs (AMD EPYC).", "Together these used 4.6 vCPU-hours."]}}